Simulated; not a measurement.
{"formula": "KMg3Pd(AsO4)3", "space_group": "C2/c", "property": "orbital make-up of the electronic states", "method": {"name": "r²SCAN, with Löwdin's projections of the states", "program": "our DFT code", "known_error": "In our tests on 61 crystals, our DFT code and VASP agreed within 0.05 eV on a centre and 1 point on a share nine times in ten, but another choice of orbitals often changes a share by 10 to 60% of itself, and typically moves a centre by 0.1 eV, or by 0.3 for an early metal's d and 0.7 for a metal's p."}, "notes": ["Our DFT code projects the states on free atoms' orbitals, made orthogonal by Löwdin's method, and our own script averages over energy, so counts and shares are approximate.", "A shell's centre is the mean energy of the middle 80% of its filled states, over all its element's atoms, and its marks are the means around their 10% and 90% points. Its count includes its share of the bonds, so a formally empty shell has one too.", "What a shell has below the lowest energy that is counted, as in the 2s bands of N, O and F, is left out, so its count can be short.", "Energies are from the valence-band top, and states are counted down to −12 eV, or −17 for K 3p and As 4s. A shell may have gaps between its marks, so its centre is a mean and needn't be a level. Weight in a distant band can pull a mark far out, and the centre too.", "The shares of the highest filled and the lowest empty state are means over any states that are degenerate with them. Those within 0.3 eV can differ, since a flatter band nearby can outweigh that state.", "The rest of the states lies in shells that aren't named, such as most elements' outer s, or in no orbital, as between the atoms. Most metals' empty p shells aren't projected on, so their neighbours' counts and shares take in part of that weight.", "The remaining notes are on the crystal's structure and ground state.", "In our tests on compounds of Rh, Ir, Pd, Pt or Au with oxygen or a halogen, the gap in r²SCAN was typically 30 to 50% narrower than HSE06's, which may itself be too wide."], "structure": {"cell": {"a": 12.184, "b": 12.919, "c": 6.73, "beta": 112.71}, "sites": [["K", "4e", 0, 0.0121, 0.25], ["Mg", "4e", 0, 0.7457, 0.25], ["Mg", "8f", 0.2179, 0.1581, 0.6279], ["Pd", "4e", 0, 0.496, 0.25], ["As", "4e", 0, 0.2803, 0.25], ["As", "8f", 0.2375, 0.1156, 0.129], ["O", "8f", 0.0363, 0.2085, 0.4758], ["O", "8f", 0.1058, 0.3726, 0.2696], ["O", "8f", 0.1129, 0.3818, 0.8112], ["O", "8f", 0.1618, 0.1683, 0.8829], ["O", "8f", 0.1853, 0.004, 0.6256], ["O", "8f", 0.2157, 0.1882, 0.3195]], "relaxed_in": "r²SCAN", "starting_structure": "a calculated one from the Materials Cloud three-dimensional crystals database, as copied in the data set Massive Atomic Diversity"}, "values": {"filled_shells": {"K 3p": {"electrons_per_atom": 6.0, "centre_eV": -12.95, "lower_mark_eV": -13.2, "upper_mark_eV": -12.8}, "Pd 4d": {"electrons_per_atom": 8.6, "centre_eV": -2.0, "lower_mark_eV": -5.7, "upper_mark_eV": -0.6}, "As 4s": {"electrons_per_atom": 0.5, "centre_eV": -10.13, "lower_mark_eV": -10.5, "upper_mark_eV": -8.7}, "As 4p": {"electrons_per_atom": 1.2, "centre_eV": -6.44, "lower_mark_eV": -7.4, "upper_mark_eV": -4.4}, "O 2p": {"electrons_per_atom": 5.1, "centre_eV": -4.17, "lower_mark_eV": -7.5, "upper_mark_eV": -2.3}}, "shares_within_0.3_eV_of_the_valence_band_top_percent": {"Pd 4d": 81, "O 2p": 12, "the rest": 7}, "shares_within_0.3_eV_of_the_conduction_band_bottom_percent": {"Pd 4d": 54, "O 2p": 34, "As 4p": 3, "As 4s": 1, "the rest": 9}, "shares_of_the_highest_filled_state_percent": {"Pd 4d": 81, "O 2p": 12, "the rest": 7}, "shares_of_the_lowest_empty_state_percent": {"Pd 4d": 53, "O 2p": 33, "As 4p": 3, "As 4s": 1, "the rest": 10}}, "ground_state": {"method": "r²SCAN", "program": "our DFT code", "energy_above_hull_meV_per_atom": 0, "magnetic_order": "none"}, "notes_on_the_results": {"notes": ["The highest energy at which K 3p holds most of the states is −12.65 eV, and the next band begins 2.05 eV above that."]}, "run_times": {"this_property": ["Our DFT code, r²SCAN single point with density of states (40 atoms, 36 k-points, 441-point k-mesh for the density of states): 1.7 min on 16 vCPUs (AMD EPYC)."]}}